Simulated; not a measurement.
{"property": "hyperfine couplings of a paramagnetic defect, as ESR and ENDOR would see them", "host": "zinc-blende GaP", "formula": "GaP", "defect": "Sn on a site of P", "symbol": "Sn_P", "charge": 1, "spin_S": "1", "method": "Every coupling is calculated by DFT, and not measured, in the plane-wave PAW program VASP 6.6.1 (a patched build), with the tensors as in Szász, Hornos, Marsman and Gali (Phys. Rev. B 88, 075202). Each is under its method's name: the screened hybrid HSE06; DD-PBE0, an unscreened hybrid with a share of 1/ε∞ = 0.107 of exact exchange (with ε∞ from r²SCAN in our DFT code); the meta-GGA r²SCAN; or the GGA PBEsol. With less exact exchange a trapped carrier tends to spread further. The cell has 216 sites, on r²SCAN's lattice from our DFT code, with one mean-value k-point, a cutoff of 400 eV and the PAW files Ga_GW, P_GW and Sn_d_GW. The starting structure and the spin came from an earlier search over sites, shapes and spins, in r²SCAN and HSE06 in our DFT code. HSE06 relaxed it at that spin, aiming at forces under 0.05 eV/Å. Each method was then made self-consistent at that one structure and spin, from HSE06's orbitals. To show the one k-point's error, which is probably smaller in the hybrids, PBEsol was also run on a 2×2×2 Monkhorst–Pack mesh. It leaves out the frozen core's polarisation at Ga, P and Sn. No quadrupole coupling is given for Ga, as the field gradient there depends too much on the PAW file or on spin–orbit coupling. No zero-field splitting is given, since this method can't give one for spins on heavier atoms or on separate anions. The calculation is scalar-relativistic, with no spin–orbit coupling, and so has no g shift and no orbital term. It has no vibrations either. Nuclear spins, moments and abundances are from EasySpin's table, after Stone (IAEA INDC(NDS)-0658 and 0650).", "lab_check": "For nuclei other than transition-metal guests' own, the method passed its check against 73 measured couplings of 45 centres: HSE06's median error in a coupling's size was 7%, with 65 within 30%. DD-PBE0's was 7%, r²SCAN's 10% and PBEsol's 19%. HSE06's median error in 16 measured quadrupole couplings' sizes was 8%, and 58 of 71 centres had the point group of their source's model. Signs weren't checked, and many of the measured values were read from abstracts or from others' tables. Another 8 measured centres have no finished calculation.", "known_error": "In tests in HSE06 on a few centres, the largest coupling of the atom with the most spin changed by up to 7% in a cell twice as large (5 centres, in SiC, AlN, Si₃N₄ and HfO₂), by up to 3% with a higher cutoff and finer grids (9 centres), and by under 1% when relaxed further (10). In the first two of those tests, weaker couplings changed by up to 11% and 6%. All of those were at the Γ point. For five more centres in smaller cells of InGaZnO₄, In₂O₃ and ZnO, three of them at a mean-value point, the higher cutoff and finer grids changed none by over 4%. In narrower gaps the spin reaches further, and the errors are larger: for Se⁺ in Si, in PBEsol, 512 sites on a mesh changed the nearest Si's coupling by about 20%, and a weaker one by over a factor of two. Each PAW file was tested on a few small radicals or free ions, against all-electron X2C in PySCF in the same functional, with the coupling's operator by our own code. Each isotope below has VASP's error in a for the worst test with s-like spin, and for the worst with pure p or d spin, whose a comes from polarisation alone, where there was such a test. Those errors are percentages of the all-electron HSE06 value, and a positive one lies on the side away from zero. With p or d spin, much of r²SCAN's and PBEsol's difference from HSE06 in a is this error in the core's treatment, so b and the atoms' spins compare the functionals more fairly. The field gradients weren't tested in that way. Quadrupole couplings of B, Zn, Ga, Ge and In may be somewhat off. Searching 47 defects again, with three times the random moves, found a state that was over 0.1 eV lower at 5 of their 154 stable charges (3%), all in oxides.", "definitions": "Couplings are for H = S·A·I, with the state's whole spin S, and include the sign of the isotope's magnetic moment. The isotropic part a is the contact term. The axial part b is half of the dipolar principal value of largest size, so an axial tensor has a + 2b along its axis and a − b across it. At g = 2, 28.0 MHz splits a line by 1 mT. Vzz is the electric field gradient's principal value of largest size, and η is |Vxx − Vyy|/|Vzz|. In the methods other than HSE06, b and Vzz are from the principal values whose axes lie nearest to HSE06's. An atom's spin is the net spin, in electrons, of all the space that is nearer to it than to any other atom, so a vacancy's is shared among its neighbours. The parts by angular momentum are those within its PAW sphere, which misses much of a diffuse orbital and can take in some of a neighbour's. Places are in Å from the defect's middle. They and the axes are in the Cartesian frame of the primitive cell below. A small v is a vacancy.", "notes": ["Another state, with S = 0, was relaxed too, and in HSE06 lies 0.06 eV above this one, which is too close to tell which is the ground state."], "structure_in_HSE06": {"in_words": "One Sn lies on a 4-fold site of P, with 4 Ga at 2.53 to 2.65 Å.", "atoms_as_element_x_y_z_spin": ["Sn 0.00 0.00 0.00 0.56", "Ga 1.47 -1.46 1.45 0.00", "Ga -1.57 1.57 1.43 0.15", "Ga -1.57 -1.44 -1.57 0.15", "Ga 1.45 1.57 -1.57 0.15"]}, "spin_on_all_atoms_by_element": {"HSE06": {"Ga": 0.61, "P": 0.83, "Sn": 0.56}, "DD-PBE0": {"Ga": 0.58, "P": 0.91, "Sn": 0.5}, "r²SCAN": {"Ga": 0.56, "P": 0.93, "Sn": 0.51}, "PBEsol": {"Ga": 0.56, "P": 1.02, "Sn": 0.42}, "PBEsol on the mesh": {"Ga": 0.57, "P": 1.01, "Sn": 0.42}}, "isotopes": {"¹¹⁹Sn": {"I": "1/2", "γ/2π_MHz/T": -15.966, "natural_abundance_percent": 8.59, "tests_on_radicals": {"with s-like spin": {"all_electron_a_in_HSE06_MHz": -4108, "VASP's_error_percent": {"HSE06": -2, "r²SCAN": -3, "PBEsol": 4}}, "with pure p spin": {"all_electron_a_in_HSE06_MHz": -1134, "VASP's_error_percent": {"HSE06": -9, "r²SCAN": -22, "PBEsol": 8}}, "VASP's_error_in_b_in_HSE06_percent": 0}}, "⁶⁹Ga": {"I": "3/2", "γ/2π_MHz/T": 10.248, "Q_barn": 0.171, "natural_abundance_percent": 60.108, "tests_on_radicals": {"with s-like spin": {"all_electron_a_in_HSE06_MHz": 1783, "VASP's_error_percent": {"HSE06": 1, "r²SCAN": -4, "PBEsol": 1}}, "with pure p spin": {"all_electron_a_in_HSE06_MHz": -310, "VASP's_error_percent": {"HSE06": 6, "r²SCAN": 39, "PBEsol": 2}}, "VASP's_error_in_b_in_HSE06_percent": 3}}, "³¹P": {"I": "1/2", "γ/2π_MHz/T": 17.251, "natural_abundance_percent": 100.0, "tests_on_radicals": {"with s-like spin": {"all_electron_a_in_HSE06_MHz": 1159, "VASP's_error_percent": {"HSE06": 2, "r²SCAN": -4, "PBEsol": 3}}, "with pure p spin": {"all_electron_a_in_HSE06_MHz": 131, "VASP's_error_percent": {"HSE06": 14, "r²SCAN": -21, "PBEsol": 31}}, "VASP's_error_in_b_in_HSE06_percent": -1}}}, "about_the_shells": "No symmetry was imposed on the runs. The approximate point group has those of the crystal's operations that keep the nearby atoms within 0.07 Å (0.2 Å in a flexible network, if its bonds match), and the main spins and their couplings within 15%, in HSE06 or on a mesh if one was run. Spins and tensors are averaged over it, since the supercell and its k-point often have less symmetry than the defect. Where they split like nuclei by more than that, the group found is too low. A shell is the nuclei of one element that lie about as far from the defect's middle and whose principal values match within about 5% of the largest, by symmetry or by chance. Its values are their mean, and its place, neighbours and axis are those of one of them. Only the defect's own atoms, those with the most spin and the most strongly coupled are given, and none that lies nearly as close to the defect's image in the next cell. The values are for one frozen structure, whose spin can be gathered on fewer atoms than ESR finds. A real centre that hops or tunnels between like distortions shows their average, and one on another of the host's sites may differ.", "approximate_point_group": "C3v", "shells": [{"nucleus": "¹¹⁹Sn", "count": 1, "role": "the defect's own and the one with the most spin in HSE06", "place_Å": "0.00 0.00 0.00", "neighbours": "4 Ga at 2.53 to 2.65 Å", "spin_on_each_atom": {"HSE06": 0.56, "DD-PBE0": 0.501, "r²SCAN": 0.508, "PBEsol": 0.42, "PBEsol on the mesh": 0.42}, "spin_in_its_sphere_in_HSE06": {"p": 0.375, "d": 0.011, "f": 0.001}, "isotropic_a_MHz": {"DD-PBE0": 228}, "axial_b_MHz": {"HSE06": 162, "DD-PBE0": 145, "r²SCAN": 148, "PBEsol": 121, "PBEsol on the mesh": 90.3}, "principal_values_in_HSE06_MHz": [599, 113, 113], "axis_of_b_in_HSE06": "0.58 -0.58 0.58"}, {"nucleus": "⁶⁹Ga", "count": 1, "caution": "Some of these results are doubtful; see the notes after them.", "place_Å": "1.47 -1.46 1.45", "from_the_nearest_atom_with_the_most_spin_Å": 2.53, "neighbours": "3 P at 2.35 Å and 1 Sn at 2.53 Å", "spin_on_each_atom": {"HSE06": -0.003, "DD-PBE0": 0.001, "r²SCAN": -0.004, "PBEsol": 0.006, "PBEsol on the mesh": 0.025}, "spin_in_its_sphere_in_HSE06": {"s": -0.007, "p": -0.014, "d": 0.011}, "isotropic_a_MHz": {"HSE06": -49.8, "DD-PBE0": -41.8, "r²SCAN": -39.8, "PBEsol": -31.5, "PBEsol on the mesh": -23.8}, "axial_b_MHz": {"HSE06": -1.76, "DD-PBE0": -1.41, "r²SCAN": -1.85, "PBEsol": -1.08, "PBEsol on the mesh": 2.38}, "principal_values_in_HSE06_MHz": [-53.3, -48.1, -48.1], "axis_of_b_in_HSE06": "0.58 -0.58 0.58", "notes_on_the_results": {"caution": ["Between the one k-point and the mesh, PBEsol differs by over a third in this shell's largest hyperfine coupling, so every method is rough there."]}}, {"nucleus": "³¹P", "count": 6, "place_Å": "-0.02 2.77 2.71", "from_the_nearest_atom_with_the_most_spin_Å": 3.88, "neighbours": "4 Ga at 2.34 to 2.38 Å", "spin_on_each_atom": {"HSE06": 0.07, "DD-PBE0": 0.069, "r²SCAN": 0.07, "PBEsol": 0.067, "PBEsol on the mesh": 0.058}, "spin_in_its_sphere_in_HSE06": {"s": 0.003, "p": 0.041, "d": 0.002}, "isotropic_a_MHz": {"HSE06": 19.9, "DD-PBE0": 17.1, "r²SCAN": 28.6, "PBEsol": 17.4, "PBEsol on the mesh": 16.6}, "axial_b_MHz": {"HSE06": 13.1, "DD-PBE0": 12.7, "r²SCAN": 12.7, "PBEsol": 11.6, "PBEsol on the mesh": 9.55}, "principal_values_in_HSE06_MHz": [46.1, 7.78, 5.92], "axis_of_b_in_HSE06": "0.12 0.69 0.71"}, {"nucleus": "⁶⁹Ga", "count": 3, "place_Å": "-1.57 1.57 1.44", "from_the_nearest_atom_with_the_most_spin_Å": 2.64, "neighbours": "3 P at 2.32 to 2.34 Å and 1 Sn at 2.64 Å", "spin_on_each_atom": {"HSE06": 0.15, "DD-PBE0": 0.136, "r²SCAN": 0.134, "PBEsol": 0.116, "PBEsol on the mesh": 0.11}, "spin_in_its_sphere_in_HSE06": {"s": 0.002, "p": 0.109, "d": 0.021}, "isotropic_a_MHz": {"PBEsol": 14.0, "PBEsol on the mesh": 11.2}, "axial_b_MHz": {"HSE06": 23.6, "DD-PBE0": 21.0, "r²SCAN": 21.7, "PBEsol": 17.2, "PBEsol on the mesh": 16.1}, "principal_values_in_HSE06_MHz": [45.7, -25.4, -25.2], "axis_of_b_in_HSE06": "-0.56 0.56 0.62"}, {"nucleus": "³¹P", "count": 6, "place_Å": "-5.49 0.03 5.43", "from_the_nearest_atom_with_the_most_spin_Å": 7.72, "neighbours": "4 Ga at 2.35 to 2.36 Å", "spin_on_each_atom": {"HSE06": 0.021, "DD-PBE0": 0.023, "r²SCAN": 0.024, "PBEsol": 0.024, "PBEsol on the mesh": 0.018}, "spin_in_its_sphere_in_HSE06": {"s": 0.001, "p": 0.014}, "isotropic_a_MHz": {"HSE06": 6.54, "DD-PBE0": 5.72, "r²SCAN": 9.64, "PBEsol": 6.25, "PBEsol on the mesh": 7.13}, "axial_b_MHz": {"HSE06": 4.53, "DD-PBE0": 4.83, "r²SCAN": 4.86, "PBEsol": 5.06, "PBEsol on the mesh": 3.35}, "principal_values_in_HSE06_MHz": [15.6, 2.14, 1.87], "axis_of_b_in_HSE06": "-0.69 -0.19 0.70"}, {"nucleus": "³¹P", "count": 3, "place_Å": "-2.82 0.06 -2.82", "from_the_nearest_atom_with_the_most_spin_Å": 3.99, "neighbours": "4 Ga at 2.32 to 2.37 Å", "spin_on_each_atom": {"HSE06": 0.023, "DD-PBE0": 0.025, "r²SCAN": 0.025, "PBEsol": 0.025, "PBEsol on the mesh": 0.032}, "spin_in_its_sphere_in_HSE06": {"p": 0.013, "d": 0.001}, "isotropic_a_MHz": {"HSE06": 2.85, "DD-PBE0": 2.82, "r²SCAN": 7.22, "PBEsol": 3.83, "PBEsol on the mesh": 4.71}, "axial_b_MHz": {"HSE06": 5.22, "DD-PBE0": 5.26, "r²SCAN": 5.17, "PBEsol": 4.94, "PBEsol on the mesh": 5.38}, "principal_values_in_HSE06_MHz": [13.3, -3.38, -1.36], "axis_of_b_in_HSE06": "0.68 0.28 0.68"}, {"nucleus": "⁶⁹Ga", "count": 6, "place_Å": "-4.14 1.40 4.08", "from_the_nearest_atom_with_the_most_spin_Å": 5.98, "neighbours": "4 P at 2.35 to 2.38 Å", "spin_on_each_atom": {"HSE06": 0.017, "DD-PBE0": 0.016, "r²SCAN": 0.016, "PBEsol": 0.016, "PBEsol on the mesh": 0.015}, "spin_in_its_sphere_in_HSE06": {"s": 0.001, "p": 0.014, "d": 0.005}, "isotropic_a_MHz": {"PBEsol": 5.93, "PBEsol on the mesh": 8.97}, "axial_b_MHz": {"HSE06": 3.34, "DD-PBE0": 3.23, "r²SCAN": 3.3, "PBEsol": 2.97, "PBEsol on the mesh": 2.64}, "principal_values_in_HSE06_MHz": [10.9, 1.04, 0.73], "axis_of_b_in_HSE06": "-0.57 0.55 0.60"}, {"nucleus": "³¹P", "count": 3, "place_Å": "2.76 -2.75 -0.02", "from_the_nearest_atom_with_the_most_spin_Å": 3.9, "neighbours": "4 Ga at 2.34 to 2.36 Å", "spin_on_each_atom": {"HSE06": 0.017, "DD-PBE0": 0.019, "r²SCAN": 0.02, "PBEsol": 0.02, "PBEsol on the mesh": 0.029}, "spin_in_its_sphere_in_HSE06": {"p": 0.011}, "isotropic_a_MHz": {"HSE06": 3.56, "DD-PBE0": 3.09, "r²SCAN": 6.13, "PBEsol": 3.75, "PBEsol on the mesh": 4.89}, "axial_b_MHz": {"HSE06": 3.44, "DD-PBE0": 3.6, "r²SCAN": 3.62, "PBEsol": 3.63, "PBEsol on the mesh": 4.25}, "principal_values_in_HSE06_MHz": [10.4, 0.33, -0.09], "axis_of_b_in_HSE06": "-0.55 0.55 0.62"}], "agreement_between_methods": {"about": "Each is against HSE06. The overlap is 1 − Σ|s − s′|/Σ(|s| + |s′|) over all atoms, and is 1 where their spins are the same. The counts and the mean are over the shells above that have a principal value of 5 MHz or more in HSE06, and the mean is of the changes' sizes, in the principal value whose axis lies nearest to that of HSE06's largest.", "DD-PBE0": {"overlap_of_the_atoms'_spins": 0.95, "shells_with_the_same_sign_of_a": "7 of 8", "same_strongest_shell": true, "mean_change_in_the_largest_principal_value_percent": 6}, "r²SCAN": {"overlap_of_the_atoms'_spins": 0.95, "shells_with_the_same_sign_of_a": "8 of 8", "same_strongest_shell": true, "mean_change_in_the_largest_principal_value_percent": 20}, "PBEsol": {"overlap_of_the_atoms'_spins": 0.87, "shells_with_the_same_sign_of_a": "7 of 8", "same_strongest_shell": true, "mean_change_in_the_largest_principal_value_percent": 16}}, "host_crystal": {"space_group": "F-43m", "primitive_cell_Å": ["2.7260 -2.7260 0.0000", "-2.7260 0.0000 -2.7260", "2.7260 2.7260 0.0000"], "supercell_matrix": [[-3, -6, -3], [-3, 0, 3], [-3, 0, -3]], "nearest_image_Å": 16.4}, "run_times": ["a rough start in PBEsol or PBEsol+U, an HSE06 relaxation, and the couplings in HSE06 and then in the three other methods, and in PBEsol on a mesh, in VASP (216 atoms): 9,842 s on 32 vCPUs (AMD EPYC).", "a rough start in PBEsol or PBEsol+U and an HSE06 relaxation of the other state, in VASP (216 atoms): 4,496 s on 32 vCPUs (Intel Xeon)."]}